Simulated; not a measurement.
{"step": "CH3N(C)CH2C* → CH3NC* + CH2C*", "face": "CoAl(110)", "about": "Part of a network of reactions for the thermal atomic layer deposition of CoAl on itself. The slab was cut from the crystal at rev-vdW-DF2's lattice (a = 2.839 Å), and is 6.2 Å thick, with its lowest 50% of atoms held and Al and Co outermost. It's the face that NiAl and RhAl have lowest in rev-vdW-DF2, and its surface energy is 5% above that of CoAl's own lowest, (210), at the middle of the film's range of chemical potentials. In rev-vdW-DF2's tests of this slab with Cl, CO and an adatom, a finer k-mesh than the energies' moved an energy of adsorption by up to 0.02 eV (0.8%), a wider cell (where the site was the same) by 0.006 eV (0.3%), and more held layers by 0.04 eV (1.9%), where the percentages are of those energies' mean size. The clean slab has no moment in rev-vdW-DF2, but r²SCAN+rVV10 has a magnetic state that is 41 meV an atom lower, which isn't used.", "method": "Plane-wave PAW DFT in our DFT code. rev-vdW-DF2 made the structures and vibrations, from starts that learned potentials proposed, and r²SCAN+rVV10, optB88-vdW and RPBE are single points on those structures. optB88-vdW is close kin to rev-vdW-DF2, so their agreement shows little, and RPBE has no dispersion, so it binds large fragments too weakly. A star marks what is adsorbed. Each fragment is alone in its cell on a clean face, where a film that grows is crowded and rough. Energies are electronic, with no zero-point energy unless they say so. The slab is Al32Co32, with its lowest 32 atoms held, in a cell of 0.91 nm² by 25 Å, with a dipole correction. Its k-mesh is 2×2 shifted for structures and 3×3 shifted for energies, which are extrapolated from a Gaussian smearing of 0.2 eV. Each energy had a search for lower electronic states. rev-vdW-DF2's also tested for a magnet, and the other methods have spin only where it found one. Wavenumbers are with the slab held still, so by the reduced mass the stretch of a bond to one of its atoms is too low, by up to about half where that atom is much the lighter. Reactants and products are each at their lowest found, and apart, from runs that aren't among those timed here. Atoms count as bonded within 1.22 times the sum of their covalent radii plus 0.1 Å, and hollows of different stacking aren't told apart.", "search": "The learned potential PET-MAD began 18 scans and 40 guesses with the bonds half made, and refined the lowest, which it also tried at 24 other places. Another learned potential climbed from 32 copies of the lowest tops. DFT tried 2 of the lowest paths, and a lower one may exist. Moves between sites and conformers are taken to be faster than the step. One calculator jumped between all these structures, which is the likely cause of any warning on its trajectory's energy.", "known_errors": ["Against 15 barriers of small molecules on Ru, Rh, Ir and NiAl, derived from measurements (three are those of functionals that match molecular beams, one of them RPBE), the mean absolute error was 0.41 eV (46% of the mean size) in rev-vdW-DF2, 0.50 (55%) in r²SCAN+rVV10, 0.35 (39%) in optB88-vdW and 0.16 (18%) in RPBE. On average rev-vdW-DF2 put the 7 from the gas 0.56 eV (77%) too low, the 5 splittings on the surface 0.29 eV (31%) too low and the 3 recombinations 0.28 eV (22%) too high. In rev-vdW-DF2, 29 differences between them of over 0.2 eV (0.87 on average) were 58% off, and 86% had the right sign. So rev-vdW-DF2 missed our pass mark (0.2 eV and 25%, with differences under 50% off and 85% right in sign). RPBE met it. Trends between faces are barely tested. No measured case had a halogen, a precursor or a large ligand, or was on Mo or a silicide.", "A random 162 steps were searched again on PET-MAD alone, about three times as hard and from another seed. In rev-vdW-DF2 its top was over 0.1 eV lower (about 14% of a typical barrier) in 24, and that much higher in 11. Only 10 of the lower ones were converged saddles that lead to the products, and those were at most 0.5 eV lower.", "As a test of the program alone, VASP made r²SCAN+rVV10 single points on the same structures for 1099 steps of smaller fragments without spin. Its barriers differed from our DFT code's by a mean 0.004 eV (0.6% of their mean size), and by at most 0.03."], "outcome": "The top is a saddle that was converged on DFT's forces, with a negative curvature along its mode. DFT relaxations from its two sides gave the structures before and after it. Those could stop at 0.05 eV/Å, so either may be a shelf and no true minimum.", "top_above_the_reactants_eV": {"rev-vdW-DF2": 1.04, "r²SCAN+rVV10": 1.17, "optB88-vdW": 0.95, "RPBE": 0.98, "range": "0.22 eV, 21% of their mean size (0.22 eV without RPBE)"}, "reaction_energy_eV": {"rev-vdW-DF2": -0.17, "r²SCAN+rVV10": -0.31, "optB88-vdW": -0.2, "RPBE": -0.11, "range": "0.20 eV, 101% of their mean size (0.14 eV without RPBE)", "signs": "agree"}, "rates": {"about": "By transition-state theory, at kT/h over the highest in free energy of the top and the two sides, with no tunnelling, diffusion or count of equivalent paths. Where two fragments meet, a constant is per site, and is to be multiplied by both coverages. The adsorbate's atoms vibrate harmonically on a rigid slab, with imaginary modes and those under 50 cm⁻¹ raised to that, which understates the entropy of what is loosely bound.", "°C": [200, 300, 400], "forward": {"rev-vdW-DF2_zero_point_change_to_the_top_eV": -0.14, "rev-vdW-DF2_prefactor_over_the_top_at_300_°C_per_s": "8.5e+13", "log10_rate_constant_per_s": {"rev-vdW-DF2": [4.2, 6.0, 7.3], "r²SCAN+rVV10": [2.8, 4.9, 6.3], "optB88-vdW": [5.1, 6.8, 8.0], "RPBE": [4.9, 6.6, 7.8], "range": [2.3, 1.9, 1.7], "range_without_RPBE": [2.3, 1.9, 1.7]}}, "backward": {"rev-vdW-DF2_zero_point_change_to_the_top_eV": -0.04, "rev-vdW-DF2_prefactor_over_the_top_at_300_°C_per_s": "5.2e+12", "log10_rate_constant_per_s": {"rev-vdW-DF2": [0.3, 2.5, 4.1], "r²SCAN+rVV10": [-2.6, 0.1, 2.0], "optB88-vdW": [0.9, 3.0, 4.5], "RPBE": [1.6, 3.5, 4.9], "range": [4.2, 3.4, 2.9], "range_without_RPBE": [3.5, 2.9, 2.5]}}}, "in_rev-vdW-DF2": {"apart": {"CH3N(C)CH2C*": "C to 2 Al and 2 Co (×2)", "CH2C*": "C to 2 Al and 2 Co; C to 1 Co", "CH3NC*": "C to 2 Al and 2 Co; N to 1 Co"}, "along_the_path": {"before": {"eV_against_the_top_on_the_structures_mesh": -1.0, "parting_C2–N5_Å": 1.48, "bonded": "C to 2 Al and 2 Co (×2)"}, "top": {"eV_against_the_top_on_the_structures_mesh": 0.0, "parting_C2–N5_Å": 2.21, "bonded": "C to 2 Al and 2 Co (×2)"}, "after": {"eV_against_the_top_on_the_structures_mesh": -0.78, "parting_C2–N5_Å": 4.0, "bonded": "C to 2 Al and 2 Co (×2); C to 1 Co"}}, "at_the_top": {"bonds_to_the_slab_Å": {"C1–Co(s)": [1.84, 1.89], "C1–Al(s)": [2.4, 2.4], "C6–Co(s)": [1.84, 1.95], "C6–Al(s)": [2.46, 2.47]}, "own_bonds_Å": {"C1–C2": 1.39, "N5–C6": 1.28, "N5–C7": 1.45}, "bader_charge_e": -1.38, "bader_charges_e": {"C1": -0.85, "C2": 0.02, "N5": -1.12, "C6": 0.01, "C7": 0.35}, "work_function_eV": {"clean": 5.0, "with_it": 4.06}, "d_band_centre_of_the_bonded_atoms_when_clean_eV": -0.72, "moment_of_the_cell_μB": 0.88, "largest_move_of_a_slab_atom_Å": 0.19, "wavenumbers_cm-1": "332i 53 80 127 133 142 231 241 369 399 408 487 502 537 835 909 956 1049 1100 1236 1362 1389 1424 1429 1515 2908 2966 2992 3012 3074", "structure_Å": "C1 0.00 0.00 1.16; C2 -0.14 -0.21 2.52; H3 -0.82 0.40 3.12; H4 0.65 -0.73 3.08; N5 -1.44 -1.99 2.48; C6 -1.60 -2.24 1.24; C7 -2.01 -2.77 3.57; H8 -1.69 -2.34 4.53; H9 -3.11 -2.76 3.52; H10 -1.67 -3.82 3.52; Al(s) -1.69 1.25 -0.01; Al(s) 1.74 -1.17 -0.02; Co(s) 0.77 1.10 -0.09; Co(s) -0.79 -1.12 -0.14; Al(s) 0.13 -3.47 -0.03; Al(s) -3.32 -1.03 -0.03; Co(s) -2.32 -3.28 -0.10"}}, "doubts": ["Some of these results are doubtful; see the notes after them."], "notes_on_the_results": {"doubts": ["CH3N(C)CH2C* has a moment, but r²SCAN+rVV10 would make the whole slab a magnet. So that method ran without spin, and its energy includes rev-vdW-DF2's change with spin, of -0.01 eV.", "The top has a moment, but r²SCAN+rVV10 would make the whole slab a magnet. So that method ran without spin, and its energy includes rev-vdW-DF2's change with spin, of -0.01 eV."]}, "run_times": ["a search for a fragment's poses with the learned potential PET-MAD (74 atoms): 793 s on 16 vCPUs (Intel Xeon).", "a search for a step's saddles with the learned potential PET-MAD (74 atoms): 1,782 s on 16 vCPUs (Intel Xeon).", "rev-vdW-DF2 search for a saddle and its ends in our DFT code, with the learned potential PET-MAD choosing the steps (74 atoms): 1,313 s on 16 vCPUs (Intel Xeon).", "rev-vdW-DF2 relaxation of a slab in our DFT code (64 atoms): 17 s on 16 vCPUs (AMD EPYC).", "rev-vdW-DF2 single point on a slab in our DFT code, with a search for lower electronic states, 4 runs (64 to 74 atoms): 11 to 456 s each on 16 vCPUs (AMD EPYC, Intel Xeon).", "r²SCAN+rVV10 single point on a slab in our DFT code, with a search for lower electronic states, 2 runs (64 to 74 atoms): 66 to 214 s each on 16 vCPUs (AMD EPYC, Intel Xeon).", "optB88-vdW single point on a slab in our DFT code, with a search for lower electronic states, 2 runs (64 to 74 atoms): 23 to 554 s each on 16 vCPUs (AMD EPYC).", "RPBE single point on a slab in our DFT code, with a search for lower electronic states, 2 runs (64 to 74 atoms): 18 to 499 s each on 16 vCPUs (AMD EPYC).", "searches for saddles and their ends with a learned potential, and not DFT (74 atoms): 31 s on one shared H100.", "rev-vdW-DF2 force constants of an adsorbate by finite differences in our DFT code, 2 runs (74 atoms): 676 to 761 s each on 16 vCPUs (AMD EPYC, Intel Xeon)."]}